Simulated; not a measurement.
{"formula": "CuAlP2S6", "space_group": "R3", "property": "Raman spectrum", "method": {"name": "harmonic modes at Γ, from force constants by displacements in r²SCAN+rVV10, and Born charges and Raman tensors by perturbation theory in r²SCAN, with Placzek's formula for a powder's areas at 532 nm and 300 K, off resonance", "program": "The DFT code, with our own scripts for the modes, their symmetries and their areas", "known_error": "In our tests on 40 insulators, half of 110 measured Raman lines were met within 1.4%, and nine in ten within 7%; the line of largest area was the one that is measured strongest in 8 of 10 crystals (whose spectra we took from memory), and no efficiency was set against a measured one."}, "notes": ["Strongest means of largest area. Widths aren't calculated, and a narrow line may stand taller.", "Only a few kinds of bond are examined in naming a mode's motion, so it may also stretch others.", "Copper's filled 3d levels lie too high in r²SCAN, which often makes the gap far too narrow, so the electrons' response may be several times too large.", "Stability away from Γ wasn't calculated.", "The remaining notes are on the crystal's structure and ground state.", "r²SCAN+rVV10 puts Cu's and Ag's filled d levels too high, so such a compound's gap is typically 0.6 to 1.1 eV too narrow, and can close."], "caution": "Some of these results are doubtful; see the notes after them.", "values": {"lines_allowed_by_symmetry": 18, "strongest_line_cm-1": 365, "strongest_line_percent_of_area": 34, "strongest_line_efficiency_1e-9_per_cm_per_sr": 2600, "total_efficiency_1e-9_per_cm_per_sr": 7700, "lines": [{"frequency_cm-1": 64, "symmetry": "A", "area_percent_of_strongest": 9, "kinetic_energy_and_motion": "Cu 80%"}, {"frequency_cm-1": 87, "symmetry": "E", "area_percent_of_strongest": 2, "kinetic_energy_and_motion": "S 64%, Cu 25%"}, {"frequency_cm-1": 147, "symmetry": "A", "area_percent_of_strongest": 5, "kinetic_energy_and_motion": "S 88%"}, {"frequency_cm-1": 148, "symmetry": "E", "area_percent_of_strongest": 10, "kinetic_energy_and_motion": "S 80%"}, {"frequency_cm-1": 194, "symmetry": "E", "area_percent_of_strongest": 5, "kinetic_energy_and_motion": "S 72%, Cu 22%"}, {"frequency_cm-1": 198, "symmetry": "A", "area_percent_of_strongest": 8, "kinetic_energy_and_motion": "P 44%, S 29%, Al 27%"}, {"frequency_cm-1": 217, "symmetry": "E", "area_percent_of_strongest": 4, "kinetic_energy_and_motion": "S 64%, Al 16%"}, {"frequency_cm-1": 246, "symmetry": "E", "area_percent_of_strongest": 14, "kinetic_energy_and_motion": "S 47%, Al 30%, P 19%"}, {"frequency_cm-1": 258, "symmetry": "A", "area_percent_of_strongest": 19, "kinetic_energy_and_motion": "S 94%"}, {"frequency_cm-1": 294, "symmetry": "A", "area_percent_of_strongest": 3, "kinetic_energy_and_motion": "S 98%"}, {"frequency_cm-1": 311, "symmetry": "E", "area_percent_of_strongest": 7, "kinetic_energy_and_motion": "S 62%, Al 33%"}, {"frequency_cm-1": 337, "symmetry": "E", "area_percent_of_strongest": 52, "kinetic_energy_and_motion": "S 77%"}, {"frequency_cm-1": 365, "symmetry": "A", "area_percent_of_strongest": 100, "kinetic_energy_and_motion": "S 71%, Al 22%"}, {"frequency_cm-1": 393, "symmetry": "A", "area_percent_of_strongest": 31, "kinetic_energy_and_motion": "S 73%, Al 19%"}, {"frequency_cm-1": 455, "symmetry": "A", "area_percent_of_strongest": 1, "kinetic_energy_and_motion": "S 62%, P 28%"}, {"frequency_cm-1": 541, "symmetry": "E", "area_percent_of_strongest": 4, "kinetic_energy_and_motion": "P 61%, S 39%; stretches P–S"}, {"frequency_cm-1": 566, "symmetry": "A", "area_percent_of_strongest": 17, "kinetic_energy_and_motion": "P 83%, S 17%"}, {"frequency_cm-1": 575, "symmetry": "E", "area_percent_of_strongest": "<1", "kinetic_energy_and_motion": "P 60%, S 39%; stretches P–S"}], "optical_modes_by_where_symmetry_allows_them": {"Raman and infrared": "9A + 9E"}, "mean_electronic_permittivity": 6.26}, "structure": {"cell": {"a": 5.952, "c": 19.341}, "sites": [["Cu", "3a", 0, 0, 0], ["Al", "3a", 0, 0, 0.4106], ["P", "3a", 0, 0, 0.6802], ["P", "3a", 0, 0, 0.793], ["S", "9b", 0.0055, 0.3501, 0.1514], ["S", "9b", 0.0191, 0.6426, 0.9856]], "relaxed_in": "r²SCAN+rVV10", "starting_structure": "a calculated one, made by putting other elements into a structure from the Materials Project or the Crystallography Open Database and relaxing it with the learned potential PET-OMat"}, "ground_state": {"method": "r²SCAN+rVV10", "program": "dft", "energy_above_hull_meV_per_atom": 3, "magnetic_order": "none"}, "notes_on_the_results": {"notes": ["In the vibration at 365 cm⁻¹, with the largest move of an atom taken as 0.1 Å, the first-order changes of length include +0.01 to +0.07 Å for P–S (2.03 to 2.05 Å long, and changing most at 2.05), +0.07 Å for P–P (2.18 Å long), −0.04 Å for Cu–S (2.20 Å long) and −0.11 to +0.08 Å for Al–S (2.39 to 2.53 Å long, and changing most at 2.53).", "For the three strongest lines, the sites with at least 15% of the kinetic energy are: S2 (61%) and Al (22%) in the A line at 365 cm⁻¹; S2 (75%) in the E line at 337 cm⁻¹; S1 (66%) and Al (19%) in the A line at 393 cm⁻¹. An element's sites are numbered in the structure's order.", "With a least direct gap of only 2.55 eV in r²SCAN+rVV10, the Raman strengths are rough, and in our test a gap of 1.2 eV gave ZnO the wrong strongest line. They grow fast as a gap narrows, so any error in the gap shows in them, and a laser of 2.33 eV that is near the real gap, or above it, gives other strengths, by resonance.", "Polar modes are given at their transverse frequencies, with only the Raman area that is scattered within about 15 cm⁻¹ of those. Their longitudinal and oblique waves scatter at other frequencies, up to 591 cm⁻¹, and are left out of the lines, the total and the shares."]}, "run_times": {"this_property": ["r²SCAN+rVV10 finite-difference Γ-point phonons with their ground state (10 atoms, 81 k-points): 3.0 min on 4 vCPUs (Intel Xeon 6975P-C).", "r²SCAN DFPT permittivity and Born charges with their ground state (10 atoms, 81 k-points, further k-points of its own for the field's response): 29 s on 4 vCPUs (Intel Xeon 6975P-C).", "r²SCAN DFPT Raman tensors and χ⁽²⁾ with their ground state (10 atoms, 4×4×4 k-mesh, 6×6×6 k-mesh for the density and further k-points of its own for the field's response): 2.0 min on 16 vCPUs (Intel Xeon).", "Together these used 46 vCPU-minutes."]}}